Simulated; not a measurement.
{"formula": "LuNiBi", "space_group": "F-43m", "property": "lattice thermal conductivity", "of": {"temperature_K": 300}, "method": {"name": "the phonons' Boltzmann equation with three-phonon, four-phonon and isotope scattering, and wave-like tunnelling between branches, on forces from r²SCAN", "program": "The DFT code, phono3py 4.13 and FourPhonon 1.3, with our own scripts for the force constants", "known_error": "In our test of r²SCAN near 300 K on 44 crystals that are bonded in three dimensions, it lay typically 13% above single crystals' measured values and 50% above polycrystals', and one in ten was off by a factor of 2."}, "notes": ["The conductivity is a mean over directions, for the perfect lattice as it is at 0 K, whether or not that survives to this temperature.", "The force constants were fitted to the forces in 78 randomly displaced supercells, without the long-range forces of Born charges, for which the crystal's gap in r²SCAN is too narrow.", "The strongest bonds set the cubic forces' share, which says little of a loosely held atom.", "The carriers' medians are weighted by the heat that each mode carries, and that of the free path needn't be the product of the other two. These medians follow whichever modes still carry the heat, so more scattering can raise them.", "Branches are counted from the lowest at each wavevector.", "The phonons' mesh has 4,913 wavevectors, and a listed mode's share of the heat is that of all its equivalent wavevectors together. The modes nearest Γ also stand for the longer waves that the mesh misses, so their shares, and those of the lowest frequencies, depend on the mesh.", "Tunnelling between branches is in the conductivity, and is left out of the shares of the heat and of the medians.", "The grains' walls are taken to scatter every phonon.", "The crystal is taken as perfectly ordered, and any mixing of its elements on one kind of site, as in a solid solution, would usually lower the conductivity, and greatly if their masses differ widely.", "Wavevectors q are in the reciprocal axes of the conventional cell.", "The vibrations are calculated without spin–orbit coupling, which can shift them with such heavy atoms.", "The remaining notes are on the crystal's structure and ground state.", "Without spin–orbit coupling, the gap in r²SCAN of a compound of Pb, Bi or Po can be far wider than the real one, as it is in PbTe and Bi₂Te₃."], "structure": {"cell": {"a": 6.352}, "sites": [["Lu", "4a", 0, 0, 0], ["Ni", "4c", 0.25, 0.25, 0.25], ["Bi", "4b", 0.5, 0.5, 0.5]], "relaxed_in": "r²SCAN", "starting_structure": "a calculated one from the Materials Project"}, "values": {"conductivity_W_per_m_K": 13, "isotopically_pure_conductivity_W_per_m_K": 13, "conductivity_in_100_nm_grains_W_per_m_K": 7.5, "frequency_below_which_heat_is_carried_in_100_nm_grains_cm-1": {"50%": 75, "90%": 120}, "percent_of_heat_by_the_lowest_three_branches_in_100_nm_grains": 79, "lattice_thermal_diffusivity_mm2_per_s": 7.0, "isochoric_heat_capacity_MJ_per_m3_K": 1.88, "heat_carriers": {"median_free_path_nm": 50, "median_speed_km_per_s": 2.1, "median_lifetime_ps": 18, "percent_of_heat_capacity_that_carries_half_the_heat": 2.5}, "frequency_below_which_heat_is_carried_cm-1": {"50%": 59, "90%": 114}, "percent_of_heat_by_frequency_cm-1": {"0 to 20": 3, "20 to 40": 34, "40 to 60": 13, "60 to 80": 20, "80 to 100": 14, "100 to 120": 8, "120 to 140": 6, "over 140": 1}, "percent_of_heat_by_branch": {"1": 23, "2": 24, "3": 38, "4": 7, "5": 3, "6": 3, "7 to 9": 0}, "modes_that_carry_the_most_heat": [{"branch": 3, "at": "q = (1/17, 1/17, 1/17)", "equivalent_wavevectors": 8, "frequency_cm-1": 20, "speed_km_per_s": 3.7, "lifetime_ps": 470, "percent_of_heat": 9.8}, {"branch": 3, "at": "q = (2/17, 2/17, 0)", "equivalent_wavevectors": 12, "frequency_cm-1": 33, "speed_km_per_s": 3.7, "lifetime_ps": 120, "percent_of_heat": 2.7}, {"branch": 3, "at": "q = (3/17, 1/17, 1/17)", "equivalent_wavevectors": 24, "frequency_cm-1": 40, "speed_km_per_s": 3.8, "lifetime_ps": 51, "percent_of_heat": 2.3}, {"branch": 3, "at": "q = (2/17, 0, 0)", "equivalent_wavevectors": 6, "frequency_cm-1": 25, "speed_km_per_s": 4.0, "lifetime_ps": 140, "percent_of_heat": 2.2}, {"branch": 1, "at": "q = (3/17, 1/17, 1/17)", "equivalent_wavevectors": 24, "frequency_cm-1": 22, "speed_km_per_s": 2.1, "lifetime_ps": 160, "percent_of_heat": 2.1}, {"branch": 1, "at": "q = (2/17, 2/17, 0)", "equivalent_wavevectors": 12, "frequency_cm-1": 18, "speed_km_per_s": 2.1, "lifetime_ps": 280, "percent_of_heat": 2.0}, {"branch": 2, "at": "q = (3/17, 1/17, 1/17)", "equivalent_wavevectors": 24, "frequency_cm-1": 23, "speed_km_per_s": 2.2, "lifetime_ps": 110, "percent_of_heat": 1.7}, {"branch": 3, "at": "q = (5/17, 3/17, 1/17)", "equivalent_wavevectors": 48, "frequency_cm-1": 67, "speed_km_per_s": 3.4, "lifetime_ps": 21, "percent_of_heat": 1.4}], "heat_capacity_weighted_anharmonic_linewidth_percent_of_frequency": 0.79, "cubic_forces_at_classical_thermal_displacements_percent_of_harmonic": 15, "four_phonon_percent_of_heat_carrying_phonons_scattering": 7, "tunnelling_percent_of_conductivity": 1}, "ground_state": {"method": "r²SCAN", "program": "dft", "energy_above_hull_meV_per_atom": 0, "magnetic_order": "none"}, "notes_on_the_results": {"notes": ["The conductivity would be 8% higher without four-phonon scattering, and 5% lower in the relaxation-time approximation.", "Our own correction for the longest sound waves, which phono3py's mesh samples poorly, gives 7% of the conductivity.", "By the fitted force constants, the lowest optical mode at Γ is 131 cm⁻¹, with 52% of its kinetic energy on Lu and 48% on Bi; and the lowest mode of the waves that double the cell, at X, is 69 cm⁻¹, moving the atoms mostly along the wavevector, with 52% of its kinetic energy on Lu and 48% on Bi. A mode can be low because its atoms are heavy, so these shares needn't show which atom is held most loosely.", "A separate calculation of its harmonic spectrum, by frozen waves, found no imaginary mode at its own wavevectors."]}, "run_times": {"this_property": ["Drawing of randomly displaced supercells: 1 s on 4 vCPUs (AMD EPYC).", "r²SCAN single point, 82 runs: from 13 s (18 atoms, 48 k-points) to 67 s (30 atoms, 80 k-points) on 16 vCPUs (AMD EPYC), summing to 40 min.", "phono3py and FourPhonon, phonon Boltzmann transport with three-phonon scattering and randomly sampled four-phonon processes, after a fit of force constants to given forces (3 atoms, 4,913 three-phonon q-points): 1.8 min on 16 vCPUs (AMD EPYC).", "Together these used 11 vCPU-hours."]}}